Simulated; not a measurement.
{"formula": "C7H13N13O5", "space_group": "P-1", "property": "orbital make-up of the electronic states", "method": {"name": "r²SCAN+rVV10, with Löwdin's projections of the states", "program": "our DFT code", "known_error": "In our tests on 61 crystals, our DFT code and VASP agreed within 0.05 eV on a centre and 1 point on a share nine times in ten, but another choice of orbitals often changes a share by 10 to 60% of itself, and typically moves a centre by 0.1 eV, or by 0.3 for an early metal's d and 0.7 for a metal's p."}, "notes": ["Our DFT code projects the states on free atoms' orbitals, made orthogonal by Löwdin's method, and our own script averages over energy, so counts and shares are approximate.", "A shell's centre is the mean energy of the middle 80% of its filled states, over all its element's atoms, and its marks are the means around their 10% and 90% points. Its count includes its share of the bonds, so a formally empty shell has one too.", "Energies are from the valence-band top, and states are counted down to −12 eV. A shell may have gaps between its marks, so its centre is a mean and needn't be a level. Weight in a distant band can pull a mark far out, and the centre too.", "The shares of the highest filled and the lowest empty state are means over any states that are degenerate with them. Those within 0.3 eV can differ, since a flatter band nearby can outweigh that state.", "The rest of the states lies in shells that aren't named, such as most elements' outer s, or in no orbital, as between the atoms."], "caution": "Some of these results are doubtful; see the notes after them.", "values": {"filled_shells": {"C 2p": {"electrons_per_atom": 2.2, "centre_eV": -6.15, "lower_mark_eV": -10.9, "upper_mark_eV": -1.4}, "H 1s": {"electrons_per_atom": 0.4, "centre_eV": -7.17, "lower_mark_eV": -9.5, "upper_mark_eV": -4.4}, "O 2p": {"electrons_per_atom": 4.8, "centre_eV": -4.03, "lower_mark_eV": -7.7, "upper_mark_eV": -1.5}, "N 2p": {"electrons_per_atom": 3.3, "centre_eV": -4.78, "lower_mark_eV": -10.1, "upper_mark_eV": -1.0}}, "shares_within_0.3_eV_of_the_valence_band_top_percent": {"N 2p": 73, "O 2p": 13, "C 2p": 12, "the rest": 2}, "shares_within_0.3_eV_of_the_conduction_band_bottom_percent": {"N 2p": 95, "C 2p": 2, "the rest": 2}, "shares_of_the_highest_filled_state_percent": {"N 2p": 73, "C 2p": 14, "O 2p": 12, "the rest": 2}, "shares_of_the_lowest_empty_state_percent": {"N 2p": 96, "C 2p": 2, "the rest": 2}}, "structure": {"cell": {"a": 7.409, "b": 8.226, "c": 12.477, "alpha": 91.96, "beta": 98.43, "gamma": 108.64}, "sites": [["C", "2i", 0.0236, 0.1994, 0.175], ["C", "2i", 0.049, 0.761, 0.5747], ["C", "2i", 0.114, 0.359, 0.0069], ["C", "2i", 0.1822, 0.1282, 0.4256], ["C", "2i", 0.2079, 0.7012, 0.6111], ["C", "2i", 0.3208, 0.6351, 0.5476], ["C", "2i", 0.3458, 0.5728, 0.0985], ["H", "2i", 0.0244, 0.2998, 0.6705], ["H", "2i", 0.064, 0.381, 0.7918], ["H", "2i", 0.1679, 1.0056, 0.7575], ["H", "2i", 0.2022, 0.6346, 0.3875], ["H", "2i", 0.2293, 0.8734, 0.2422], ["H", "2i", 0.275, 0.0667, 0.394], ["H", "2i", 0.2971, 0.0637, 0.0043], ["H", "2i", 0.3218, 0.1743, 0.6578], ["H", "2i", 0.3525, 0.0309, 0.1861], ["H", "2i", 0.3926, 0.5547, 0.4101], ["H", "2i", 0.4504, 0.6562, 0.1642], ["H", "2i", 0.4665, 0.1026, 0.7338], ["H", "2i", 0.4756, 0.2243, 0.0546], ["O", "2i", 0.0367, 0.6879, 0.2669], ["O", "2i", 0.3511, 0.9697, 0.2527], ["O", "2i", 0.3584, 0.1505, 0.7333], ["O", "2i", 0.3571, 0.1398, 0.0701], ["O", "2i", 0.4109, 0.6264, 0.7197], ["N", "2i", 0.0343, 0.7888, 0.0108], ["N", "2i", 0.0347, 0.1571, 0.3598], ["N", "2i", 0.0321, 0.9064, 0.7468], ["N", "2i", 0.0438, 0.2568, 0.5256], ["N", "2i", 0.0801, 0.8697, 0.9274], ["N", "2i", 0.1628, 0.3481, 0.2001], ["N", "2i", 0.1898, 0.1876, 0.5251], ["N", "2i", 0.1915, 0.464, 0.9349], ["N", "2i", 0.2077, 0.4255, 0.1104], ["N", "2i", 0.2672, 0.6939, 0.7146], ["N", "2i", 0.3147, 0.6229, 0.4398], ["N", "2i", 0.3353, 0.5953, 0.9927], ["N", "2i", 0.4452, 0.5895, 0.6167]], "relaxed_in": "r²SCAN+rVV10", "starting_structure": "a measured one from the Crystallography Open Database"}, "ground_state": {"method": "r²SCAN+rVV10", "program": "our DFT code", "energy_above_hull_meV_per_atom": 333, "magnetic_order": "none"}, "notes_on_the_results": {"notes": ["What a shell has below the lowest energy that is counted, as in the 2s bands of N, O and F, is left out, so its count can be short. That limit may run through a band here, so the marks and centres of C 2p and N 2p may depend on it.", "The remaining notes are on the crystal's structure and ground state.", "Its volume ends 5% smaller than in the measured structure from which it began. The calculation leaves out thermal and zero-point expansion.", "In our tests on crystals of molecules, so narrow a gap in r²SCAN+rVV10 was typically 25 to 40% narrower than HSE06's, which may itself be too narrow."]}, "run_times": {"this_property": ["Our DFT code, r²SCAN+rVV10 single point with density of states (76 atoms, 48 k-points, 280-point k-mesh for the density of states): 5.3 min on 16 vCPUs (Intel Xeon)."]}}